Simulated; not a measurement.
{"formula": "HfTiO4", "space_group": "I4_1md", "property": "spontaneous polarisation and its reversal", "method": {"name": "r²SCAN, by the Berry phase along a path from a relaxed non-polar structure, at 0 K", "program": "The DFT code, with our own scripts for that structure, the path, the branch and the barrier", "known_error": "In our tests on 22 ferroelectric phases, the polarisation at 0 K was typically 28% from the one measured at finite temperature and usually too high, by half or more in all five with barriers under 5 meV per atom. At worst it was 6.6 times the measured one in SrBi₂Ta₂O₉ and 3.5 times in Sn₂P₂S₆, or 1.9 and 2.3 times other published values, which we took up only after seeing those misses. No measurement tests the barrier or the field."}, "notes": ["The polarisation by this route is the change from the reference, a non-polar structure halfway to the reversed crystal, on the one branch that the Berry phase follows over 10 points of a path from there to the crystal, which are interpolated and not relaxed. It is the charge that this route carries, and one that moves other atoms, or turns whole molecules, can give another size or the opposite sign.", "The reference was relaxed with its symmetry held, and is given with its own axes, origin and order of sites.", "The ideal field comes from the path's steepest slope of the energy against the polarisation, with the whole crystal turning over at once. Real crystals switch at far lower fields, by moving the walls between domains, if they don't break down first.", "The values leave out spin–orbit coupling.", "The remaining notes are on the crystal's structure and ground state.", "The gap in r²SCAN is typically 20 to 30% too narrow, by our tests."], "caution": "Some of these results are doubtful; see the notes after them.", "structure": {"cell": {"a": 6.678, "c": 6.177}, "sites": [["Hf", "4a", 0, 0, 0], ["Ti", "4a", 0, 0, 0.4995], ["O", "8b", 0, 0.1923, 0.2641], ["O", "8b", 0, 0.1966, 0.7374]], "relaxed_in": "r²SCAN", "starting_structure": "a calculated one from the Alexandria database"}, "values": {"spontaneous_polarisation_μC_per_cm2": null, "switching_barrier_upper_bound_meV_per_atom": 199, "polar_well_depth_upper_bound_meV_per_atom": 58.1, "ideal_switching_field_upper_bound_MV_per_cm": 71.5, "polarisation_by_this_route_μC_per_cm2": 142, "its_components_along_the_axes_μC_per_cm2": {"c": 142}, "quanta_between_branches_μC_per_cm2": {"c": 71.8}, "shifts_along_the_polarisation_Å": {"Hf": 0.77, "Ti": 0.76, "O1": 0.5, "O2": -0.5}, "reference_band_gap_eV": 4.09, "reference_energy_above_the_crystal_meV_per_atom": 58.1, "reference_structure": {"space_group": "I4_1/amd", "origin_choice": 2, "cell": {"a": 6.757, "c": 6.38}, "sites": [["Hf", "4a", 0, 0.75, 0.125], ["Ti", "4b", 0, 0.25, 0.375], ["O", "16h", 0, 0.0558, 0.1825]]}}, "ground_state": {"method": "r²SCAN", "program": "dft", "energy_above_hull_meV_per_atom": 50, "magnetic_order": "none"}, "notes_on_the_results": {"notes": ["The polarisation is given as this route's and not as the crystal's, since the crystal nearly has a centre of symmetry but for the order of its elements. The route takes ions to other sites, and the crystal's own distortion may give far less.", "The shifts of the crystal's sites run from the reference to the crystal, and are measured from the mean of the O atoms. The largest shift in any direction is 0.88 Å, of O.", "The path has a hump, 43% of the way from the crystal to the reference. It may be far smaller or absent on a better path, and another route could be easier. Without the hump, the barrier would be the reference's own height.", "The path has a gap at every point that was calculated.", "The remaining notes are on the crystal's structure and ground state.", "Another structure of this formula, one from the Materials Project in space group P1, lies 21 meV per atom below the crystal."]}, "run_times": {"this_property": ["r²SCAN relaxation, 3 runs (12 atoms): from 7 s (75 k-points, 2 steps) to 19 s (4×4×4 k-mesh, 12 steps) on 4 vCPUs (AMD EPYC), summing to 40 s.", "r²SCAN relaxation (12 atoms, 6×6×6 k-mesh, 2 steps): 5 s on 16 vCPUs (AMD EPYC).", "r²SCAN single point (12 atoms, 256 k-points): 9 s on 4 vCPUs (AMD EPYC).", "r²SCAN single point with band energies, 2 runs (12 atoms, 4×4×4 k-mesh): 6 s (bands at 3 k-points) and 11 s (bands at 60 k-points) on 4 vCPUs (AMD EPYC).", "r²SCAN single point with Berry-phase polarisation, 12 runs (12 atoms, 5×5×5 k-mesh): 22 to 32 s each on 4 vCPUs (AMD EPYC), summing to 5.3 min.", "Together these used 27 vCPU-minutes."]}}